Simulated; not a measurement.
{"formula": "CrNiAs", "space_group": "P-62m", "property": "phonon-limited electrical resistivity", "method": {"name": "Harmonic phonons and their coupling to each spin's electrons by linear response in PBEsol, without spin–orbit coupling, and then the Boltzmann equation with the spins held in the ground state's order, whose result our own script scales to the converged plasma energies", "program": "dft", "known_error": "It leaves out magnons and disorder of the spins, and in our tests it gave 0.24 to 0.79 times the measured resistivities of seven magnets that are ordered at 300 K, and Fe's current a polarisation of 21%, against 77% measured in a film (arXiv:2412.20531)."}, "notes": ["The mesh of phonons stands for a supercell 12 Å wide.", "The resistivity that is given without an axis is the inverse of the conductivity's mean over directions, any mean free path is a mean too, and each plasma energy a root mean square.", "Magnons and disorder of the spins are left out. They add to the resistivity and mix the two spins' currents, the more so the nearer the ordering temperature is, which isn't calculated here.", "A magnet's phonons are interpolated plainly, with no correction from the mesh for the Fermi surface, which can put λ a fifth or more off.", "These numbers are for spins that are held in order, which can itself make directions differ. If the real crystal orders only below 300 K, or not at all, then at 300 K its current isn't polarised, and any disordered moments may scatter more than the phonons do.", "It's in PBEsol since we don't run r²SCAN's linear response on magnets.", "The remaining notes are on the crystal's structure and ground state.", "r²SCAN can give a metal moments that are too large, or that the real one lacks, and can choose the wrong order.", "r²SCAN's large moments on Cr made several metals' volumes over 5% too large in our tests."], "caution": "Some of these results are doubtful; see the notes after them.", "values": {"resistivity_300K_microohm_cm": 91, "resistivity_by_axis_300K_microohm_cm": {"a": 130, "c": 56}, "current_weighted_mean_free_path_300K_nm": 4.8, "currents_spin_polarisation_towards_the_majority_percent": -35, "largest_size_of_that_polarisation_along_any_direction_percent": 51, "carriers_by_spin": {"majority": {"plasma_energy_eV": 1.7, "states_at_fermi_level_per_eV_per_atom": 0.6, "electron_phonon_coupling_lambda": 0.76, "transport_electron_phonon_coupling": 0.73}, "minority": {"plasma_energy_eV": 1.2, "states_at_fermi_level_per_eV_per_atom": 0.12, "electron_phonon_coupling_lambda": 0.19, "transport_electron_phonon_coupling": 0.18}}}, "structure": {"cell": {"a": 6.204, "c": 3.639}, "sites": [["Cr", "3f", 0.4065, 0, 0], ["Ni", "3g", 0.7459, 0, 0.5], ["As", "1a", 0, 0, 0], ["As", "2d", "1/3", "2/3", 0.5]], "relaxed_in": "r²SCAN", "starting_structure": "a measured one from the Crystallography Open Database"}, "measured": ["The measured Curie temperature is 171.9 K, from magnetisation, by Arrott plots, on a polycrystal (Stadnik et al., Journal of Physics: Condensed Matter, 2008)."], "ground_state": {"method": "r²SCAN", "program": "dft", "energy_above_hull_meV_per_atom": 0, "magnetic_order": "ferromagnetic"}, "notes_on_the_results": {"notes": ["The values aren't for the structure given, but for the one to which it relaxes again in PBEsol, where its volume is 5.3% smaller. The moments within its atoms' spheres are 22% below the ground state's, and its net moment is 2.81 μB per formula unit, against the ground state's 3.15.", "The current is shared between the spins by Ziman's formula, as if only phonons scattered, and no collision flipped a spin. Its polarisation is then −35% in the mean over directions, and runs from −51% to −15% with the direction.", "Any mean free path isn't scaled to the converged plasma energies, and its convergence wasn't checked. With an eighth of the points on the mesh for the Fermi surface, the resistivity differs by up to 4%. For any spin that carries much of the current, the full mesh's density of states is within 3% of the converged one. The phonons' own mesh wasn't refined."]}, "run_times": {"this_property": ["PBEsol single point, 2 runs (9 atoms, spin-polarised): 12 s (112 k-points) and 54 s (896 k-points) on 4 vCPUs (Intel Xeon).", "PBEsol relaxation (9 atoms, 360 k-points, spin-polarised, 6 steps): 38 s on 4 vCPUs (Intel Xeon).", "PBEsol DFPT electron–phonon coupling with its ground state and Boltzmann resistivity (9 atoms, 432 k-points, 16-point q-mesh, 5,488-point fine k- and q-mesh, spin-polarised): 49 min on 60 vCPUs (Intel Xeon).", "Together these used 49 vCPU-hours."]}}